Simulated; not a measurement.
{"formula": "IrSiS", "space_group": "P2_1/c", "property": "Mössbauer parameters", "of": {"nucleus": "193Ir"}, "method": {"name": "r²SCAN", "program": "dft", "known_error": "These runs use's own PAW data, which differ from the ground state's."}, "notes": ["Spin–orbit coupling is left out, which can move the gradients at and beside Ir. In our tests it moved some heavy elements' by next to nothing, and Bi's in Bi₂Se₃ by over half.", "The remaining notes are on the crystal's structure and ground state.", "The gap in r²SCAN is typically 20 to 30% too narrow, by our tests."], "values": {"sites": {"Ir": {"isomer_shift_mm_per_s": -0.1, "quadrupole_splitting_mm_per_s": 2.47, "Vzz_1e21_V_per_m2": 15.8, "asymmetry": 0.29, "Vzz_axis": "at 86° to its shortest bond (to Si)"}}}, "structure": {"cell": {"a": 5.861, "b": 5.896, "c": 5.954, "beta": 111.6}, "sites": [["Ir", "4e", 0.2283, 0.005, 0.2079], ["Si", "4e", 0.1606, 0.1304, 0.8164], ["S", "4e", 0.3392, 0.6126, 0.1355]], "relaxed_in": "r²SCAN", "starting_structure": "a guess, made by putting other elements into another crystal's structure, and relaxing or resizing it with learned potentials"}, "ground_state": {"method": "r²SCAN", "program": "dft", "energy_above_hull_meV_per_atom": 0, "magnetic_order": "none"}, "notes_on_the_results": {"notes": ["The parameters are for atoms at rest. Velocities are for the γ ray of 73 keV. The splitting has the sign of eQVzz, for the ground level's tabulated quadrupole moment Q of +751 mb (Stone, IAEA, INDC(NDS)-0833, 2021).", "By Löwdin's projections in the DFT code, Ir's d orbitals hold 8.01 electrons, and dxy + dx²−y² − (dxz + dyz)/2 − dz² is +0.17, with z along the axis of Vzz. These counts move charge from anions to cations, so they compare only between sites with like neighbours, and to about 0.03 electron. A positive imbalance makes Vzz more positive, but uneven p orbitals, which aren't counted, often outweigh it.", "The isomer shift is against Ir metal, from the density at the nucleus by a straight line that is fitted to the measured shifts of 7 sites. So few sites make the known error itself unsure, and five of them are complex ions, which we calculated in salts of our own choice."]}, "run_times": {"this_property": ["r²SCAN single point with electric field gradients (12 atoms, 192 k-points): 29 s on 4 vCPUs (Intel Xeon).", "r²SCAN single point (12 atoms, 192 k-points): 36 s on 4 vCPUs (Intel Xeon).", "Together these used 4.3 vCPU-minutes."]}}